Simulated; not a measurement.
{"material": "amorphous SiO₂/largely crystalline HfO₂ with an oxide layer of 50% Dy and 50% Gd", "family": "dipole layers between amorphous silica and largely crystalline hafnia", "design": {"dopant": "Dy", "codopant": "Gd", "share": 50}, "added_cations_1e14_per_cm2": {"Dy": 3.63, "Gd": 3.63}, "method": "Learned potentials made this structure. NEP89 quenched the two films, and PET-MAD relaxed them, and then, with every mass set to 25 u, melted the middle of the stack at 5000 K, held it at 3200 K for 4.5 ps, cooled it to 1400 K in 9 ps and then to 100 K, and relaxed it. r²SCAN in VASP at 420 eV (PAW, Γ point, dipole correction) then relaxed it for up to 12 steps, towards 0.12 eV/Å. Atoms tagged 0 stayed where the potentials put them, and those tagged 2 moved as one body. A threshold shift is the vacuum step of a blank, which is the same stack with a layer of HfO₂, less this stack's. The learned potential is poor for open 4f shells, so it melted Y in place of Dy, and only the DFT relaxation tells the two apart. There Dy is trivalent, with its 4f electrons held in the core, so their levels are left out of the gap. The learned potential is poor for open 4f shells, so it melted Y in place of Gd, and only the DFT relaxation tells the two apart. There Gd is trivalent, with its 4f electrons held in the core, so their levels are left out of the gap. Our DFT code has no PAW file of Eu, Gd or Yb with 4f in the core, so VASP calculated these cells. The undoped ones are our DFT code's.", "check_against_measurements": "This method missed its check: for six elements, differences between mean shifts were 0.32 V off, where 0.25 was allowed and predicting no change gives 0.44. That supports a large change's direction, and not its size. The other quantities are unchecked. Measured with Dy alone, in other stacks: about −0.25 V from a 1 nm cap, of which an unknown share reached the interface (Van Elshocht et al., Journal of Vacuum Science and Technology B 27, 209, 2009). Measured with Gd alone, in other stacks: about −0.35 V from a cap of unknown dose, though +0.11 V without the gate's silicon overlayer (Caraveo-Frescas et al., Applied Physics Letters, 2012).", "limits": "There is no silicon channel, gate metal or fixed charge, and the layer was put at the interface by hand. The potentials have no explicit long-range electrostatics. PET-MAD's energies favour large dipoles more than r²SCAN's do, so it probably exaggerates differences between layers. The slab's free faces can set its gap. The melt's height is fixed by an assumed volume for each oxide, which the added thickness mostly repeats.", "note": "This is one small glass. Its step scatters from glass to glass by 0.6 to 1.2 V, depending on the layer, so only the mean of many is a prediction. A state's shares are of its weight inside VASP's PAW spheres, and another division would give other shares.", "caution": "Some of these results are doubtful; see the notes after them.", "zero_of_the_shifts": "The blank only adds HfO₂ to HfO₂, which should shift nothing, yet its vacuum step lies 0.26 ± 0.05 V from that of the stack with no layer, for an unknown cause. So the zero of these shifts is unsure by about that much, and those from the blank were mostly more negative than the measured ones.", "threshold_shift_of_all_cells_V": {"mean": -0.397, "standard_error": 0.07, "cells": 128, "mean_from_the_stack_with_no_layer": -0.133}, "r2SCAN": {"vacuum_step_hafnia_less_silica_eV": -1.135, "slab_gap_eV": 4.215, "highest_filled_state_shares": {"O": 0.94, "Si": 0.0, "Hf": 0.06, "Dy": 0.0, "Gd": 0.0}, "lowest_empty_state_shares": {"O": 0.18, "Si": 0.01, "Hf": 0.39, "Dy": 0.15, "Gd": 0.26}, "threshold_shift_V": -0.525, "largest_force_left_eV_per_angstrom": 0.229, "dopants": {"Dy": {"effective_coordination_number": 5.11, "oxygen_bond_angstrom": 2.269, "share_of_its_oxygens_on_Si": 0.58, "share_of_its_oxygens_on_Hf": 0.37}, "Gd": {"effective_coordination_number": 5.61, "oxygen_bond_angstrom": 2.321, "share_of_its_oxygens_on_Si": 0.33, "share_of_its_oxygens_on_Hf": 0.67}}, "Si_O_Si_bridges": 42, "oxygens_on_one_Si": 12, "O_O_bonds": 0}, "structure_from_the_learned_potentials": {"cell_angstrom": [10.5, 10.5, 29.0], "elements": "O O O O O O Si O O O O Si O Si O O O O O O Si Si O O O Si O O Si Si O O Si O O O Si Si O O O Si O Si O Si O O O O O Si Si Si O O Si Si O Si O Si O Si O O O Si O O O Si O Hf Hf O O Hf O Hf Hf O O Hf O O Hf O O O O O Hf Hf Hf O O O O O O Hf O Hf O O O Hf O Hf O Hf Hf Hf O O Hf O O O O O O Hf O O O O O O O O Hf O O O Hf Hf O O Hf Hf O O Dy O Gd O Gd O O O O Gd O O O O Dy O Dy O Dy Gd", "tags": "01110010100100101010101110010100001011001011010001100111001001001101110112221122112222222111111122212222122211122111112121111222112112212122211111111111111111111111", "positions_angstrom": [[5.513, 0.102, 5.553], [9.805, 0.865, 10.075], [9.262, 9.658, 11.995], [6.226, 7.297, 10.47], [1.048, 9.253, 6.317], [4.401, 6.578, 8.442], [4.326, 3.51, 9.689], [0.268, 1.223, 5.512], [6.305, 1.074, 12.398], [9.171, 1.807, 7.498], [7.974, 6.078, 5.384], [4.409, 5.118, 12.363], [6.774, 4.021, 6.362], [9.333, 6.546, 8.126], [0.747, 0.846, 12.431], [2.059, 8.61, 8.631], [8.958, 1.734, 12.626], [5.366, 3.629, 8.444], [9.48, 6.677, 9.734], [2.837, 3.448, 9.004], [5.079, 7.686, 9.393], [8.251, 4.642, 6.163], [3.892, 8.172, 10.382], [8.0, 7.336, 12.382], [4.328, 4.729, 10.787], [6.03, 10.327, 8.568], [4.247, 4.987, 6.4], [7.284, 3.073, 11.003], [10.263, 1.562, 8.651], [2.342, 8.571, 10.206], [8.074, 7.434, 7.571], [4.642, 2.486, 6.145], [9.298, 1.867, 5.878], [9.106, 3.44, 5.441], [1.248, 7.628, 11.027], [2.879, 0.58, 6.052], [6.325, 1.76, 10.948], [0.288, 6.299, 10.654], [4.71, 0.629, 8.027], [7.489, 8.835, 5.457], [3.142, 1.15, 13.107], [4.408, 0.924, 6.437], [10.083, 7.976, 13.939], [2.183, 0.045, 12.411], [7.22, 0.104, 7.514], [6.228, 8.869, 14.458], [5.75, 8.758, 8.33], [9.016, 5.047, 7.552], [2.831, 7.26, 6.496], [1.578, 3.302, 11.29], [2.29, 10.034, 10.892], [1.318, 0.357, 6.433], [1.547, 7.996, 7.223], [1.463, 3.774, 9.782], [5.425, 10.143, 15.101], [1.23, 5.382, 9.716], [7.268, 7.373, 6.138], [4.265, 6.544, 6.82], [5.717, 8.432, 12.956], [5.257, 3.793, 6.831], [1.049, 0.831, 7.97], [6.402, 7.237, 12.073], [5.643, 7.14, 6.177], [7.098, 10.354, 5.902], [4.783, 2.226, 10.56], [6.194, 7.569, 15.395], [0.276, 7.023, 7.506], [9.764, 0.684, 11.695], [2.244, 9.365, 13.521], [0.219, 3.062, 9.06], [8.124, 0.929, 5.24], [8.851, 8.537, 13.079], [1.757, 4.414, 20.14], [0.342, 1.682, 23.329], [0.342, 6.937, 23.327], [5.595, 2.835, 23.751], [10.392, 2.016, 18.888], [5.549, 3.528, 18.079], [9.096, 8.086, 23.752], [9.093, 9.522, 22.223], [8.964, 3.248, 18.248], [9.122, 9.806, 20.105], [2.087, 8.084, 23.753], [7.342, 6.938, 23.332], [7.342, 0.432, 21.743], [3.842, 0.432, 21.741], [2.092, 4.271, 22.231], [5.593, 8.086, 23.76], [9.093, 5.644, 23.701], [2.329, 2.315, 15.418], [5.614, 9.668, 20.021], [3.469, 3.759, 17.875], [1.926, 8.55, 17.954], [0.192, 5.879, 19.659], [7.391, 8.976, 19.328], [5.84, 4.359, 19.88], [7.346, 3.159, 21.936], [3.842, 5.684, 21.746], [0.345, 5.675, 21.748], [0.027, 0.276, 15.267], [0.344, 3.149, 21.938], [3.842, 6.934, 23.332], [5.589, 0.394, 23.697], [2.091, 9.519, 22.222], [7.59, 4.806, 17.823], [0.342, 8.399, 21.929], [2.095, 5.642, 23.702], [5.594, 4.275, 22.226], [7.995, 4.907, 14.575], [3.893, 0.24, 19.485], [3.32, 6.207, 12.769], [5.592, 9.523, 22.228], [9.096, 4.273, 22.23], [1.757, 3.23, 18.673], [0.223, 4.585, 17.953], [9.064, 4.396, 20.039], [9.357, 1.766, 14.732], [5.405, 4.988, 16.573], [2.09, 2.831, 23.759], [7.534, 1.321, 15.279], [3.843, 3.157, 21.941], [1.734, 5.245, 14.91], [9.032, 7.051, 19.617], [7.129, 5.933, 16.019], [7.535, 9.752, 17.509], [9.091, 0.392, 23.696], [3.843, 8.406, 21.943], [0.342, 0.425, 21.744], [6.504, 7.292, 18.847], [2.264, 1.501, 19.503], [7.341, 5.685, 21.748], [4.206, 3.839, 13.423], [0.374, 0.251, 19.663], [9.093, 2.834, 23.756], [5.59, 5.644, 23.7], [1.641, 6.858, 18.813], [7.343, 1.688, 23.325], [7.385, 5.765, 19.657], [7.342, 8.406, 21.941], [2.091, 0.39, 23.694], [3.841, 1.684, 23.327], [6.353, 0.837, 16.794], [2.075, 9.526, 19.976], [5.012, 1.502, 18.486], [3.567, 4.175, 15.716], [3.369, 9.929, 17.613], [5.145, 1.708, 13.913], [10.215, 3.482, 13.919], [2.244, 0.127, 15.459], [5.196, 2.384, 16.052], [6.556, 0.448, 9.95], [5.94, 5.748, 12.575], [8.979, 6.767, 16.378], [9.608, 8.845, 16.093], [1.509, 8.316, 15.996], [10.288, 5.61, 12.011], [7.879, 9.196, 14.274], [9.514, 2.971, 16.354], [1.696, 7.221, 13.735], [0.264, 9.627, 17.952], [8.573, 4.16, 12.447], [7.294, 2.21, 17.997], [1.804, 3.159, 13.311], [10.177, 4.963, 15.649]]}, "structure_after_r2SCAN": {"cell_angstrom": [10.5, 10.5, 29.0], "elements": "O O O O O O Si O O O O Si O Si O O O O O O Si Si O O O Si O O Si Si O O Si O O O Si Si O O O Si O Si O Si O O O O O Si Si Si O O Si Si O Si O Si O Si O O O Si O O O Si O Hf Hf O O Hf O Hf Hf O O Hf O O Hf O O O O O Hf Hf Hf O O O O O O Hf O Hf O O O Hf O Hf O Hf Hf Hf O O Hf O O O O O O Hf O O O O O O O O Hf O O O Hf Hf O O Hf Hf O O Dy O Gd O Gd O O O O Gd O O O O Dy O Dy O Dy Gd", "tags": "01110010100100101010101110010100001011001011010001100111001001001101110112221122112222222111111122212222122211122111112121111222112112212122211111111111111111111111", "positions_angstrom": [[5.513, 0.102, 5.553], [9.714, 0.685, 9.932], [9.233, 9.253, 11.744], [6.176, 7.12, 10.407], [1.048, 9.253, 6.317], [4.401, 6.578, 8.442], [4.318, 3.46, 9.679], [0.268, 1.223, 5.512], [5.979, 0.713, 12.312], [9.171, 1.807, 7.498], [7.974, 6.078, 5.384], [4.225, 4.98, 12.37], [6.774, 4.021, 6.362], [9.333, 6.546, 8.126], [0.513, 0.737, 12.272], [2.059, 8.61, 8.631], [8.586, 1.157, 12.458], [5.366, 3.629, 8.444], [9.473, 6.656, 9.737], [2.837, 3.448, 9.004], [5.075, 7.682, 9.372], [8.251, 4.642, 6.163], [3.921, 8.224, 10.359], [7.825, 7.045, 12.349], [4.265, 4.657, 10.781], [6.03, 10.327, 8.568], [4.247, 4.987, 6.4], [7.073, 2.99, 11.318], [10.263, 1.562, 8.651], [2.363, 8.597, 10.206], [8.074, 7.434, 7.571], [4.642, 2.486, 6.145], [9.298, 1.867, 5.878], [9.106, 3.44, 5.441], [1.275, 7.623, 10.986], [2.879, 0.58, 6.052], [6.214, 1.627, 11.02], [0.294, 6.311, 10.653], [4.71, 0.629, 8.027], [7.489, 8.835, 5.457], [2.713, 1.088, 13.361], [4.408, 0.924, 6.437], [9.83, 7.766, 13.906], [1.934, -0.048, 12.46], [7.22, 0.104, 7.514], [6.012, 8.732, 14.293], [5.75, 8.758, 8.33], [9.016, 5.047, 7.552], [2.831, 7.26, 6.496], [1.698, 3.354, 11.348], [2.298, 10.036, 10.948], [1.318, 0.357, 6.433], [1.547, 7.996, 7.223], [1.489, 3.763, 9.827], [5.15, 9.944, 14.938], [1.202, 5.356, 9.726], [7.268, 7.373, 6.138], [4.265, 6.544, 6.82], [5.508, 8.249, 12.81], [5.257, 3.793, 6.831], [1.049, 0.831, 7.97], [6.215, 7.04, 12.012], [5.643, 7.14, 6.177], [7.098, 10.354, 5.902], [4.716, 2.14, 10.52], [6.013, 7.466, 15.276], [0.276, 7.023, 7.506], [9.575, 0.354, 11.517], [1.933, 9.233, 13.5], [0.21, 3.004, 9.206], [8.124, 0.929, 5.24], [8.68, 8.319, 12.947], [1.462, 3.857, 19.793], [0.117, 1.187, 23.009], [0.118, 6.442, 23.007], [5.37, 2.34, 23.43], [10.111, 1.554, 18.529], [5.31, 3.251, 17.889], [8.871, 7.591, 23.432], [8.868, 9.027, 21.903], [8.707, 2.825, 17.962], [8.922, 9.346, 19.741], [1.862, 7.589, 23.433], [7.117, 6.443, 23.012], [7.117, -0.063, 21.422], [3.617, -0.063, 21.42], [1.868, 3.776, 21.91], [5.368, 7.591, 23.439], [8.868, 5.149, 23.38], [1.778, 2.223, 15.944], [5.37, 9.17, 19.709], [3.297, 3.547, 17.814], [1.805, 8.122, 17.709], [0.054, 5.365, 19.374], [7.157, 8.608, 19.017], [5.65, 4.01, 19.676], [7.121, 2.664, 21.616], [3.618, 5.189, 21.425], [0.121, 5.18, 21.427], [-0.365, 0.13, 15.05], [0.119, 2.654, 21.618], [3.617, 6.44, 23.011], [5.365, -0.101, 23.377], [1.866, 9.024, 21.902], [7.362, 4.414, 17.599], [0.117, 7.904, 21.609], [1.87, 5.147, 23.382], [5.369, 3.78, 21.906], [7.689, 4.914, 14.57], [3.664, -0.162, 19.243], [3.22, 6.142, 12.765], [5.367, 9.028, 21.908], [8.871, 3.778, 21.909], [1.529, 2.744, 18.17], [-0.036, 4.164, 17.675], [8.821, 3.938, 19.755], [8.872, 1.524, 14.438], [5.137, 4.793, 16.447], [1.866, 2.336, 23.438], [7.056, 1.202, 15.068], [3.618, 2.662, 21.621], [1.429, 4.921, 14.67], [8.893, 6.564, 19.465], [6.828, 5.873, 16.108], [7.271, 9.508, 17.269], [8.866, -0.103, 23.376], [3.618, 7.911, 21.622], [0.117, -0.07, 21.424], [6.513, 6.874, 18.274], [2.005, 1.041, 19.093], [7.116, 5.19, 21.428], [3.987, 3.71, 13.41], [0.17, -0.138, 19.364], [8.868, 2.339, 23.435], [5.366, 5.149, 23.38], [1.441, 6.431, 18.524], [7.118, 1.193, 23.005], [7.269, 5.371, 19.4], [7.117, 7.911, 21.621], [1.866, -0.106, 23.374], [3.616, 1.189, 23.006], [5.979, 0.547, 16.646], [1.859, 9.092, 19.698], [4.761, 1.161, 18.336], [3.282, 3.997, 15.67], [3.266, 9.479, 17.401], [4.908, 1.601, 13.809], [9.695, 3.3, 13.602], [1.818, -0.027, 15.518], [4.78, 2.137, 15.977], [6.61, 0.464, 9.915], [5.8, 5.559, 12.555], [8.747, 6.578, 16.397], [9.318, 8.636, 15.966], [1.335, 7.923, 15.788], [10.318, 5.707, 12.063], [7.655, 9.072, 14.038], [9.117, 2.724, 16.047], [1.457, 7.023, 13.62], [0.252, 9.381, 17.586], [8.186, 4.517, 12.462], [6.999, 1.872, 17.764], [1.353, 3.044, 13.308], [9.836, 4.764, 15.53]]}, "notes_on_the_results": {"known_limit": "Where our DFT code holds a lanthanide's 4f shell in the core, it uses pslibrary's PAW files with an added f projector. That projector was set by agreement with VASP, so a repeat in VASP isn't wholly independent. "}, "run_times": ["melt and quench of 2 cells with the learned potential PET-MAD, 64 runs (164 atoms): 2,118 to 5,476 s each on 4 vCPUs (AMD EPYC, Intel Xeon).", "r²SCAN relaxation in VASP, 128 runs (164 atoms): 1,031 to 5,583 s each on 16 vCPUs (AMD EPYC, Intel Xeon).", "HSE06 single point in VASP, 4 runs (164 atoms): 1,487 to 2,239 s each on 16 vCPUs (AMD EPYC)."]}